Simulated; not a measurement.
{"material": "amorphous In₇₉Zn₁₄Ga₇ oxide", "family": "amorphous oxide semiconductors", "design": {"base": "In", "second": "Zn", "second_percent": 14, "third": "Ga", "third_percent": 7, "fourth": null, "fourth_percent": 0}, "nominal_atomic_percent": {"Ga": 2.88, "In": 32.51, "O": 58.85, "Zn": 5.76}, "method": "One cell of this glass, which learned potentials quenched from the melt and DFT then relaxed. One cell's values scatter about the glass's. Springs kept the hot anions from pairing. So fast a quench leaves more disorder than a real glass has, and the composition may really crystallise or unmix. VASP then calculated the cells in r²SCAN+rVV10 at one k-point, without spin. A cell counts as relaxed if no force is over 0.15 eV/Å. A learned potential proposes how the ions follow a strain or a field, and directions in which it slides are pinned. That can leave one cell's modulus a fifth too high. The moduli are Voigt's averages, an upper bound. Neighbours are counted within 1.32 times the cation's usual distance to its three nearest anions, and their means are over the cations. The mean bond length averages each kind of bond's median. The formation energy is from the elements' crystals and molecules, whose runs had their own cutoff and k-meshes, with no correction. The electrons' responses are plain r²SCAN's. ε∞ is from our DFT code, by perturbation theory on a 3×3×3 mesh, with the cells as VASP had relaxed them. The ions' part of κ is VASP's, with Born charges from a finite field at one k-point. The spectrum is VASP's, of independent electrons on a 3×3×3 mesh, with the empty bands raised by HSE06's shift. Tauc's line is fitted where α is 30,000 to 200,000 per cm, and no gap is given where it ends well below the cells' lowest transitions. The index is at 633 nm, from our DFT code's ε∞, with that spectrum's dispersion.", "check_against_measurements": {"summary": "Against measurements on dense films and bulk glasses of oxides and oxynitrides, this method's mean error, and its root-mean-square error in a change, were: density 1% low and 5% (45 cases); Young's modulus 18% low and 21% (29 cases); index 1% high and 3% (34 cases); dielectric constant κ 3% low and 37% (76 cases); Tauc gap 13% low and 23% (31 cases, and 1 with no value). Over amorphous materials of all sorts, they were 1% high and 2% for 50 bond lengths, and 1% high and 13% for 53 coordination numbers. No formation energy or thermal conductivity was compared. Those cases had ε∞ from VASP's finite field at one k-point, so the index and κ with our DFT code's ε∞ haven't been compared with measurements.", "properties": {"density": {"bar": "met", "least_change_taken_as_resolved": "12%"}, "Young's modulus": {"bar": "missed, with an error in a change of 21% (23% among films), against a bar of 11% and 64% for predicting no change", "least_change_taken_as_resolved": "26%"}, "refractive index": {"bar": "missed, with an error in a change of 4.1% among films, against a bar of 3.5% and 19% for predicting no change", "least_change_taken_as_resolved": "7%"}, "dielectric constant κ": {"bar": "missed, with an error in a change of 37% (45% among films), against a bar of 15% and 90% for predicting no change", "least_change_taken_as_resolved": "57%"}, "mean bond length": {"bar": "missed, with an error in a change of 2.7% among films, against a bar of 2% and 22% for predicting no change", "least_change_taken_as_resolved": "4%"}, "mean coordination number": {"bar": "missed, with an error in a change of 13% (15% among films), against a bar of 10% and 69% for predicting no change", "least_change_taken_as_resolved": "17%"}}}, "atoms_in_the_cell": {"Ga": 3, "In": 33, "O": 59, "Zn": 5}, "density_g_per_cm3": 6.644, "youngs_modulus_gpa": 113.425, "mean_coordination": 5.341, "mean_bond_length_angstrom": 2.133, "formation_energy_ev_per_atom": -1.768, "static_dielectric_constant": 13.943, "refractive_index": 2.21, "bulk_modulus_gpa": 114.2, "shear_modulus_gpa": 42.498, "electronic_dielectric_constant": 4.522, "hse06_gap_between_levels_at_gamma_ev": 1.826, "failures": [], "structure_from_the_learned_potential": {"cubic_cell_side_angstrom": 10.98, "positions_angstrom": {"Ga": [[7.887, 0.055, 9.574], [1.988, 10.57, 9.203], [1.764, 7.381, 10.432]], "In": [[0.696, 1.288, 4.07], [7.663, 5.624, 5.247], [1.253, 9.598, 5.912], [2.277, 1.448, 1.089], [9.674, 7.989, 0.965], [6.032, 8.327, 2.315], [10.166, 9.114, 8.695], [3.297, 6.149, 2.328], [1.797, 9.138, 2.601], [2.788, 3.927, 4.54], [4.887, 3.284, 2.124], [5.169, 1.858, 9.73], [8.008, 2.697, 10.882], [7.933, 5.425, 1.773], [5.461, 5.434, 10.746], [8.259, 2.572, 3.47], [7.429, 8.917, 6.871], [4.673, 10.364, 7.873], [4.64, 7.815, 5.276], [6.207, 0.287, 4.852], [0.119, 1.881, 9.304], [1.591, 6.403, 7.369], [2.668, 4.012, 9.991], [9.51, 5.99, 9.197], [9.232, 9.818, 3.543], [7.947, 3.221, 7.718], [0.086, 4.016, 1.659], [9.223, 0.8, 6.239], [7.028, 8.094, 9.96], [2.998, 1.818, 6.896], [0.154, 6.244, 4.027], [4.876, 5.366, 7.618], [10.866, 3.887, 6.238]], "O": [[0.396, 1.799, 2.107], [6.478, 3.871, 0.744], [10.728, 9.606, 1.935], [3.116, 10.518, 1.687], [9.408, 1.193, 10.416], [4.409, 1.303, 5.124], [9.687, 5.473, 5.339], [1.117, 0.476, 10.683], [8.679, 0.585, 2.505], [3.659, 6.875, 6.787], [6.279, 1.927, 3.037], [2.672, 10.605, 7.231], [3.645, 5.003, 0.68], [6.672, 7.345, 5.592], [4.943, 1.495, 7.656], [8.48, 4.22, 9.453], [1.99, 7.455, 1.299], [2.373, 6.035, 9.317], [0.579, 8.213, 7.278], [8.731, 9.462, 10.414], [0.349, 10.827, 8.319], [10.943, 5.154, 7.971], [5.684, 10.258, 3.088], [6.025, 6.367, 1.641], [10.058, 6.076, 2.132], [1.414, 5.285, 5.577], [4.71, 4.007, 9.223], [3.072, 2.281, 2.934], [2.542, 8.917, 9.858], [6.706, 0.804, 0.048], [7.396, 1.937, 5.766], [1.518, 2.499, 5.553], [0.987, 8.106, 4.267], [2.1, 10.622, 4.2], [5.398, 9.603, 6.088], [6.661, 4.5, 6.721], [10.869, 7.532, 10.156], [9.907, 2.416, 7.495], [3.936, 3.829, 6.365], [3.932, 2.419, 0.325], [8.713, 10.51, 7.828], [9.938, 2.431, 4.728], [7.214, 1.799, 8.943], [1.976, 2.551, 8.557], [3.833, 0.112, 9.678], [5.648, 8.866, 0.366], [0.83, 3.435, 10.832], [8.579, 7.662, 8.189], [7.434, 4.519, 3.589], [9.041, 3.497, 1.6], [1.483, 4.892, 2.957], [10.584, 10.673, 5.063], [6.47, 9.719, 8.696], [8.194, 8.292, 2.562], [5.826, 6.589, 9.101], [7.983, 10.17, 5.214], [4.361, 4.802, 3.529], [8.327, 6.626, 10.948], [4.044, 7.895, 3.325]], "Zn": [[5.544, 2.743, 6.076], [3.984, 9.699, 0.102], [3.783, 0.434, 3.452], [10.256, 0.433, 1.054], [6.744, 0.366, 1.858]]}}, "structure_relaxed_by_dft": {"cubic_cell_side_angstrom": 10.961, "positions_angstrom": {"Ga": [[7.866, 0.057, 9.562], [1.986, 10.556, 9.176], [1.776, 7.362, 10.406]], "In": [[0.712, 1.285, 4.053], [7.641, 5.618, 5.233], [1.256, 9.584, 5.911], [2.278, 1.427, 1.084], [9.661, 7.971, 0.967], [6.02, 8.303, 2.326], [10.151, 9.1, 8.689], [3.288, 6.135, 2.323], [1.81, 9.114, 2.607], [2.782, 3.911, 4.529], [4.881, 3.268, 2.129], [5.158, 1.874, 9.715], [7.994, 2.692, 10.871], [7.914, 5.412, 1.776], [5.45, 5.432, 10.723], [8.247, 2.559, 3.47], [7.413, 8.902, 6.866], [4.669, 10.351, 7.879], [4.62, 7.833, 5.263], [6.209, 0.292, 4.855], [0.111, 1.887, 9.285], [1.583, 6.392, 7.342], [2.656, 4.001, 9.97], [9.504, 5.973, 9.19], [9.234, 9.786, 3.549], [7.935, 3.223, 7.7], [0.08, 3.997, 1.651], [9.225, 0.794, 6.24], [7.024, 8.075, 9.945], [3.012, 1.816, 6.878], [0.155, 6.226, 4.006], [4.85, 5.366, 7.601], [10.852, 3.871, 6.22]], "O": [[0.395, 1.792, 2.089], [6.455, 3.86, 0.74], [10.719, 9.585, 1.939], [3.117, 10.495, 1.681], [9.386, 1.187, 10.397], [4.412, 1.318, 5.116], [9.663, 5.444, 5.305], [1.103, 0.469, 10.66], [8.66, 0.571, 2.513], [3.638, 6.878, 6.76], [6.267, 1.913, 3.029], [2.678, 10.579, 7.219], [3.618, 5.029, 0.652], [6.641, 7.331, 5.585], [4.953, 1.491, 7.642], [8.465, 4.212, 9.442], [1.983, 7.446, 1.295], [2.376, 6.014, 9.276], [0.568, 8.201, 7.269], [8.73, 9.442, 10.413], [0.34, 10.821, 8.281], [10.92, 5.14, 7.947], [5.673, 10.222, 3.106], [6.0, 6.347, 1.655], [10.04, 6.063, 2.117], [1.412, 5.277, 5.554], [4.706, 4.005, 9.205], [3.055, 2.273, 2.935], [2.559, 8.898, 9.822], [6.684, 0.801, 0.051], [7.401, 1.936, 5.752], [1.515, 2.484, 5.551], [0.955, 8.1, 4.262], [2.113, 10.595, 4.202], [5.395, 9.597, 6.091], [6.642, 4.497, 6.71], [10.857, 7.511, 10.141], [9.891, 2.416, 7.488], [3.917, 3.839, 6.357], [3.911, 2.431, 0.328], [8.697, 10.491, 7.821], [9.939, 2.436, 4.71], [7.2, 1.807, 8.929], [1.981, 2.535, 8.544], [3.82, 0.133, 9.676], [5.654, 8.845, 0.376], [0.787, 3.463, 10.776], [8.562, 7.64, 8.175], [7.407, 4.499, 3.584], [9.019, 3.487, 1.605], [1.483, 4.873, 2.941], [10.577, 10.66, 5.056], [6.46, 9.707, 8.699], [8.179, 8.265, 2.571], [5.796, 6.599, 9.074], [7.98, 10.143, 5.212], [4.356, 4.794, 3.522], [8.306, 6.606, 10.932], [4.003, 7.896, 3.318]], "Zn": [[5.546, 2.768, 6.047], [3.997, 9.688, 0.1], [3.788, 0.426, 3.447], [10.234, 0.413, 1.043], [6.73, 0.346, 1.856]]}}, "run_times": ["r²SCAN response to a field in our DFT code, 4 runs (100 to 102 atoms): 28 to 34 s each on one H100."]}